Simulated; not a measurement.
{"formula": "Mg4In5Sn", "space_group": "P4/mmm", "property": "optical response and colour of a metal", "method": {"name": "r²SCAN", "program": "dft", "known_error": "In our tests on 21 metals, its reflectance near 633 nm missed the measured one by 4 percentage points in the median, but by 19 to 28 in copper, TiN and AuAl₂, and in an earlier test by 38 in VN."}, "notes": ["The spectrum is that of independent particles, without local fields or spin–orbit coupling. The free electrons' damping isn't calculated, but taken as 0.1 eV. The transitions between bands are smeared by 0.1 eV, and their lifetimes, which would smooth peaks and dips, are left out.", "A reflectance is a flat surface's at normal incidence, and the colour is that of its mirror reflection in daylight. They and ε are means over polarisations. The film is free-standing and has that mean ε, and the sunlight is AM1.5G. The sphere is far smaller than the wavelength, and a value for a range is a mean over photon energy.", "The lowest plasmon is taken as the first energy at which ε₁ rises through zero with an ε₂ under 2, or under 5 if that zero is sharp. The strongest peak of energy loss can lie far higher. Over 8 eV ε₁ often grazes zero, so the plasmon can be many eV wide, and another zero could have counted. Its energy hasn't been tested against measurement."], "caution": "The crystal's structure or ground state is in some doubt; see the notes after the results.", "values": {"unscreened_plasma_energy_of_free_electrons_eV": 7.78, "least_unscreened_plasma_energy_over_polarisations_eV": 6.9, "polarisation_of_plasmon_and_onset": "across c", "lowest_plasmon_eV": 11.66, "interband_onset_eV": null, "reflectance_percent": {"450 nm": 85, "550 nm": 88, "633 nm": 89, "650 nm": 89}, "permittivity_at_633_nm": {"ε1": -39, "ε2": 16}, "interband_ε2": {"0.5 eV": 124, "0.75 eV": 66, "1 eV": 73, "1.25 eV": 54, "1.5 eV": 39, "2 eV": 14, "3 eV": 6.1, "5 eV": 1.1}, "plasmonic_quality_−ε1/ε2_at_633_nm": 2.4, "colour_CIELAB": {"L*": 95, "a*": 1, "b*": 2, "C*": 2}, "sunlight_absorbed_by_an_opaque_piece_percent": 13, "daylight_through_a_10_nm_film_percent": 16, "width_of_hyperbolic_range_eV": 0.0, "absorption_of_a_small_sphere_in_water_um2_per_um3": {"400 to 700 nm": 5.1, "700 to 1350 nm": 1.3}, "mean_interband_ε2_from_800_to_2500_nm": 65}, "structure": {"cell": {"a": 3.239, "c": 22.449}, "sites": [["Mg", "2g", 0, 0, 0.0971], ["Mg", "2g", 0, 0, 0.2904], ["In", "1c", 0.5, 0.5, 0], ["In", "2h", 0.5, 0.5, 0.1939], ["In", "2h", 0.5, 0.5, 0.388], ["Sn", "1b", 0, 0, 0.5]], "relaxed_in": "r²SCAN", "starting_structure": "a calculated one from the Alexandria database"}, "ground_state": {"method": "r²SCAN", "program": "dft", "energy_above_hull_meV_per_atom": 70, "magnetic_order": "none"}, "notes_on_the_results": {"notes": ["The free electrons' plasma energy is 7.78 eV (8.2 across c and 6.9 along c). The plasmon is given for light polarised across c, where the crystal conducts best. With the transitions between bands, the lowest plasmon lies at 11.66 eV, where that polarisation's ε₁ rises through zero and ε₂, with the free electrons' part, is 0.09.", "For light polarised across c, the ε₂ of the transitions between bands is already over 1 at 0.3 eV, the lowest energy that is looked at, so no onset is given. A clear window, in which it stays under 1 just above the plasmon, is looked for only where the plasmon lies under 5 eV.", "At 633 nm, depending on the polarisation, it reflects 90% across c and 86% along c, a contrast of 5 points by the unrounded values.", "The absorption of a small sphere of it in water has no strong, clear peak between 0.5 and 5 eV, but rises to 87 μm² per μm³ by 5 eV. The sphere's plasmon needs ε₁ near −3.5 and a small ε₂.", "The remaining notes are on the crystal's structure and ground state.", "The crystal's relaxation moved far from the starting structure."]}, "run_times": {"this_property": ["r²SCAN single point with independent-particle optics (10 atoms, 242 k-points, 128 bands, k·p interpolation between the k-points): 2.7 min on 4 vCPUs (AMD EPYC)."]}}